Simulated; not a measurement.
{"formula": "MgCoF6", "space_group": "R-3", "property": "effective masses", "method": {"name": "r²SCAN+U without spin–orbit coupling or phonons, as the bare bands' conductivity masses, averaged over each edge's carriers at 300 K", "program": "The DFT code and BoltzTraP2 26.3.1"}, "notes": ["A carrier's mass is the harmonic mean over directions.", "The distance to the next band is the least at one k-point, among the states within 0.1 eV of the edge.", "The masses are averaged over magnetic domains.", "The moments are held in their order, which a real crystal may have lost at 300 K. Another order, even of nearly the same energy, can halve or double a heavy mass.", "Values are capped at 50 mₑ. A heavier mass is only rough, and the interpolation's noise can make it far too light.", "These masses can depend strongly on the U, and with the same U two codes differed by a quarter in one of our tests. Real carriers in such a crystal may hop as small polarons, which are left out.", "The remaining notes are on the crystal's structure and ground state.", "In our tests on five chlorides and bromides, the gap in r²SCAN with a U was up to 1.5 eV too narrow. We have tested no fluoride, whose gap may be several eV too narrow.", "r²SCAN+U can choose the wrong magnetic order, or give one to a crystal that really has none."], "caution": "Some of these results are doubtful; see the notes after them.", "structure": {"cell": {"a": 4.889, "c": 12.969}, "sites": [["Mg", "3a", 0, 0, 0], ["Co", "3b", 0, 0, 0.5], ["F", "18f", 0.0223, 0.382, 0.2456]], "relaxed_in": "r²SCAN+U (U = 2.3 eV on Co)", "starting_structure": "a calculated one from the Materials Project"}, "values": {"electron_mass_mₑ": 47, "electron_masses_by_direction_mₑ": {"in the ab plane": "over 50", "along c": 39}, "electron_density_of_states_mass_mₑ": 26, "effective_density_of_conduction_states_at_300_K_per_cm3": 3.4e+21, "distance_to_the_next_conduction_band_of_its_spin_eV": 0.41, "hole_mass_mₑ": 11, "hole_masses_by_direction_mₑ": {"in the ab plane": 8.2, "along c": 36}, "hole_density_of_states_mass_mₑ": 14, "effective_density_of_valence_states_at_300_K_per_cm3": 1.3e+21, "distance_to_the_next_valence_band_of_its_spin_eV": 0.01}, "ground_state": {"method": "r²SCAN+U", "program": "dft", "energy_above_hull_meV_per_atom": 0, "magnetic_order": "antiferromagnetic", "kind_of_order_is_decided_in_this_method": false}, "notes_on_the_results": {"notes": ["Electrons: 53 mₑ in the ab plane and 38.9 along c, with a harmonic mean of 47.5. Their density-of-states mass, with all bands and valleys, is 26.3 mₑ. At the edge's own wavevector, the next band of its spin lies 0.55 eV higher. Among the states within 0.1 eV of the edge, that vertical distance falls to about 0.41 eV.", "The gap of these bands, 2.08 eV, is well under HSE06's, 3.68, but HSE06 can overstate the gaps of such compounds, so either may be the nearer.", "The magnetic cell is twice as large as the crystal's primitive cell. That folds the bands, so the next band can be the same one, brought from another wavevector.", "The remaining notes are on the crystal's structure and ground state.", "The magnetic order is undecided, since the lowest states are too close to rank with confidence.", "The gap depends on the order: in r²SCAN+U and on the same k-points, another state, with a net moment of 1.0 μB per formula unit, has a gap that is 0.16 eV narrower."], "on_the_method": {"known_error": "We have no test on magnets or on bands as narrow as its electrons' and holes', whose masses depend strongly on the functional and the U, and whose real carriers often hop as small polarons."}}, "run_times": {"this_property": ["r²SCAN+U single point with band energies, 6 runs (16 atoms, 216 k-points, spin-polarised): from 16 s (bands at 14 k-points) to 34 s (bands at 320 k-points) on 16 vCPUs (AMD EPYC), summing to 2.5 min.", "BoltzTraP2, band interpolation and Boltzmann transport (16 atoms, 10 bands, 426 irreducible k-points): 14 s on 4 vCPUs (Intel Xeon).", "Together these used 41 vCPU-minutes."]}}